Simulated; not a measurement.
{"formula": "Sn3Ir2Se3", "space_group": "R-3", "property": "refractive index and optical absorption", "method": {"name": "r²SCAN by independent particles, moved to HSE06's gap, without excitons, local fields, phonons or spin–orbit coupling", "program": "dft", "known_error": "In our tests on 54 crystals with direct gaps over 1.2 eV, it missed the refractive index measured below the gap by 3% on average, while Abbe numbers were about a quarter too high, and absorption near the edge was often only half the measured."}, "notes": ["If p, d or f levels of Ir form a band edge, spin–orbit coupling mixes them, which can shrink the spread between polarisations.", "The onsets share the error of HSE06's gap. In our tests on nine compounds of Pd, Pt or Ir without moments, none an oxide, fluoride or chloride, HSE06 missed the measured gap by 0.3 eV on average, either way."], "caution": "Some of these results are doubtful; see the notes after them.", "structure": {"cell": {"a": 12.751, "c": 15.641}, "sites": [["Sn", "18f", 0.0103, 0.1716, 0.3396], ["Sn", "18f", 0.0608, 0.605, 0.6067], ["Ir", "6c", 0, 0, 0.2462], ["Ir", "18f", 0.0004, 0.5002, 0.7549], ["Se", "18f", 0.0173, 0.1812, 0.8344], ["Se", "18f", 0.0523, 0.6009, 0.1005]], "relaxed_in": "r²SCAN", "starting_structure": "a calculated one from the Materials Project"}, "values": {"refractive_index_at_long_wavelengths": 3.63, "electronic_permittivity": 13.2, "refractive_index_at_589_nm": 4.38, "refractive_index_at_589_nm_by_polarisation": {"across c": 4.38, "along c": 4.39}, "birefringence_at_long_wavelengths": 0.009, "birefringence_at_589_nm": 0.017, "abbe_number": null, "onset_of_direct_absorption_at_1_per_μm_eV": 1.22, "onset_above_band_gap_eV": 0.13, "onset_of_direct_absorption_at_10_per_μm_eV": 2.09, "direct_absorption_at_589_nm_per_μm": 10, "efficiency_of_an_ideal_solar_cell_0.5_μm_thick_by_direct_absorption_percent": 29.2}, "ground_state": {"method": "r²SCAN", "program": "dft", "energy_above_hull_meV_per_atom": 0, "magnetic_order": "none"}, "notes_on_the_results": {"notes": ["Every transition is moved up by 0.37 eV, which makes the least direct gap 1.10 eV, as in HSE06. That is also its band gap.", "The transition across r²SCAN's least direct gap, at Γ, is allowed: its Kane energy 2|p|²/m is 3.2 eV, as a mean over polarisations (4.8 across c and 0.00 along c). That is summed over the 2 transitions within about 0.03 eV of the lowest.", "Some polarisation reaches 1 per μm at 1.16 eV, and at 1.34 eV all of them do, a spread of 0.18 eV. By axis, it is first reached at 1.16 eV across c and 1.34 eV along c.", "Up to 8 eV, the mean ε₂, smoothed, has a peak of 19 at 3.8 eV.", "Light of 589 nm lies above the direct gap, so the index there is the real part of a complex one, which we haven't tested and which can change fast with the wavelength. The mean index rises by 0.5396 from 656 to 486 nm, for an Abbe number of 6.3, which doesn't count, since the crystal absorbs at or near those wavelengths.", "Sunlight (AM1.5G) offers 44.3 mA/cm² above the band gap of 1.10 eV, of which a film 500 nm thick on a mirror, with no reflection at its front, absorbs 39.6. With only the radiative loss of a perfect absorber with that gap, a film's efficiency would be 29.2%.", "The remaining notes are on the crystal's structure and ground state.", "At its size, the gap in r²SCAN is typically 20 to 40% too narrow, by our tests, and can be under half the real one."]}, "run_times": {"this_property": ["HSE06 single point with band energies (32 atoms, 2×2×2 k-mesh, bands at 1 k-point): 2.3 min on 32 vCPUs (Intel Xeon).", "HSE06 single point (32 atoms, 2×2×2 k-mesh): 2.2 min on 16 vCPUs (AMD EPYC).", "r²SCAN single point with independent-particle optics, 2 runs (32 atoms, 54 k-points): 26 s (1 k-point for the optics, 86 empty bands) and 54 min (176 empty bands) on 16 vCPUs (AMD EPYC).", "Together these used 16 vCPU-hours."]}}